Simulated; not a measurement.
{"fragment": "Br", "formula": "Br", "covered_by": "Br*, 7 in the cell, or 6.3 a nm²", "face": "Mo(321)", "about": "Part of a network of reactions for the thermal atomic layer deposition of Mo on itself. The slab was cut from the crystal at rev-vdW-DF2's lattice (a = 3.149 Å), and is 8.2 Å thick, with its lowest 45% of atoms held. It has narrow (110) terraces, between close-packed steps. In rev-vdW-DF2's tests of this slab with Cl, CO and an adatom, a finer k-mesh than the energies' moved an energy of adsorption by up to 0.02 eV (0.9%), a wider cell (where the site was the same) by 0.010 eV (0.5%), and more held layers by 0.007 eV (0.4%), where the percentages are of those energies' mean size.", "method": "Plane-wave PAW DFT in our DFT code. rev-vdW-DF2 made the structures and vibrations, from starts that learned potentials proposed, and r²SCAN+rVV10, optB88-vdW and RPBE are single points on those structures. optB88-vdW is close kin to rev-vdW-DF2, so their agreement shows little. RPBE has no dispersion, so it binds large fragments too weakly, to the slab and to each other. A star marks what is adsorbed. Energies are electronic, with no zero-point energy unless they say so. PET-MAD ran with D3 dispersion. The slab is Mo66, with its lowest 30 atoms held, in a cell of 1.11 nm² by 25 Å, with a dipole correction. Its k-mesh is 2×2 shifted for structures and 3×3 for energies, which are extrapolated from a Gaussian smearing of 0.2 eV. Each energy had a search for lower electronic states. rev-vdW-DF2's also tested for a magnet, and the other methods have spin only where it found one. In a bond or a structure the slab's atoms are marked (s) and the layer's (l), and z is from the slab's highest atom under the layer alone. Atoms count as bonded within 1.22 times the sum of their covalent radii plus 0.1 Å, and hollows of different stacking aren't told apart. Wavenumbers are with the slab held still, so by the reduced mass the stretch of a bond to one of its atoms is too low, by up to about half where that atom is much the lighter. The layer is held still too, so the stretch of a heavy atom's bond to one of its light atoms can be several times too low. The layer's copies are spectators, and whatever the equation names is added to them. Every structure has that same count, which stay whole on the slab but are arranged anew, and its energy is taken against the layer alone, as its own search arranged it, which needn't be the lowest way. What is added can squeeze the spectators into the rest of a small cell, which can cost more than on a wide face at this coverage. Only a metal atom that is added, bare or in a complex, may bond to spectators, and not if one of its ligands is their like. Any other bond to one counts as another species, and so as another step. Whether such a layer would form, or last at a process's temperature, isn't tested here.", "the_layer_alone_in_rev-vdW-DF2": {"copies_by_their_bonds": {"Br to 3 Mo": 4, "Br to 2 Mo": 3}}, "known_errors": ["Against 9 binding energies of H, O and small molecules on Ru, Rh and Ir, derived from measurements, the mean absolute error was 0.33 eV (29% of the mean size) in rev-vdW-DF2, 0.49 (43%) in r²SCAN+rVV10, 0.33 (29%) in optB88-vdW and 0.29 (25%) in RPBE. In rev-vdW-DF2, all of them were too strong. RPBE's error is mostly that of NH₃ and two alkanes, which it binds too weakly or not at all. In rev-vdW-DF2, 7 differences between them of over 0.2 eV (0.61 on average) were 25% off, and 100% had the right sign. So rev-vdW-DF2 missed our pass mark (0.2 eV and 25%, with differences under 50% off and 85% right in sign). Trends between faces are barely tested. No measured case had a halogen, a precursor or a large ligand, or was on Mo or a compound.", "That check is of clean faces. Among spectators only two values were checked, water's binding among O on Ru and CO's barrier to burning among O on Rh (with 0.44 of a layer, against the measured 0.5), and the mean absolute error was 0.18 eV (20% of the mean size) in rev-vdW-DF2, 0.33 (37%) in r²SCAN+rVV10, 0.18 (21%) in optB88-vdW and 0.27 (30%) in RPBE. These are too few for a pass.", "A lower arrangement may exist. A fragment that is no step's reactant has seldom had such a start.", "Of 161 random states and tops on covered faces, a search twice as long from another seed found one lower by over 0.1 eV for 29 (18%), by 1.12 eV at most, and only a higher one for 25. It found one for 1 of the 2 that had none.", "In 14 random cases with no spin in the narrower cells, VASP's r²SCAN+rVV10 gave the saddles' heights over their two ends within 0.008 eV of this program's on average (1.0% of their mean size), and 0.04 eV at worst."], "search": "The learned potential PET-MAD relaxed 68 starts, and then 32 changes to the lowest. Another learned potential relaxed the lowest again. DFT relaxed 6 of the proposed structures.", "reaction": "Br(g) → Br*", "its_energy_eV": {"covered": {"rev-vdW-DF2": -3.3, "r²SCAN+rVV10": -3.46, "optB88-vdW": -3.25, "RPBE": -2.55, "range": "0.91 eV, 29% of their mean size (0.21 eV without RPBE)", "signs": "agree"}, "clean": {"rev-vdW-DF2": -4.24, "r²SCAN+rVV10": -4.47, "optB88-vdW": -4.24, "RPBE": -3.8}}, "rise_from_the_clean_face_eV": {"rev-vdW-DF2": 0.94, "r²SCAN+rVV10": 1.01, "optB88-vdW": 0.99, "RPBE": 1.24, "range": "0.30 eV, 29% of their mean size (0.07 eV without RPBE)", "signs": "agree"}, "in_rev-vdW-DF2": {"bonded": "Br to 3 Mo", "bonded_on_the_clean_face": "Br to 2 Mo", "bonds_to_the_slab_Å": {"Br1–Mo(s)": [2.58, 2.68, 2.8]}, "bader_charge_e": -0.47, "work_function_eV": {"the_layer_alone": 4.72, "with_it": 4.83}, "wavenumbers_cm-1": "96 108 168", "to_the_nearest_spectators_Å": ["Br1–Br(l) 3.58", "Br1–Br(l) 3.66", "Br1–Br(l) 3.72"], "structure_Å": "Br1 0.00 0.00 0.95; Mo(s) -1.04 -0.72 -1.56; Mo(s) -0.04 1.86 -0.85; Mo(s) 1.96 -0.13 -0.87; Br(l) -3.39 -0.26 2.07; Br(l) 3.37 0.77 2.13; Br(l) 0.52 -3.54 1.96"}, "run_times": ["a search for a fragment's layers with the learned potential PET-MAD (80 atoms): 1,200 s on 16 vCPUs (AMD EPYC).", "anneals by molecular dynamics, and relaxations with a learned potential, and not DFT, 2 runs (73 to 74 atoms): 96 to 99 s each on one shared H100.", "relaxations with a learned potential, and not DFT, 3 runs (73 to 74 atoms): 1 to 2 s each on one shared H100.", "rev-vdW-DF2 relaxation of a slab in our DFT code, 14 runs (73 to 74 atoms): 29 to 212 s each on 16 vCPUs (AMD EPYC, Intel Xeon).", "rev-vdW-DF2 single point on a slab in our DFT code, with a search for lower electronic states, 5 runs (73 to 74 atoms): 28 to 418 s each on 16 vCPUs (AMD EPYC).", "a search for a fragment's poses with the learned potential PET-MAD (67 atoms): 29 s on 16 vCPUs (AMD EPYC).", "a search for a fragment's poses among spectators with the learned potential PET-MAD (74 atoms): 133 s on 16 vCPUs (AMD EPYC).", "r²SCAN+rVV10 single point on a slab in our DFT code, with a search for lower electronic states, 2 runs (73 to 74 atoms): 161 to 178 s each on 16 vCPUs (AMD EPYC).", "optB88-vdW single point on a slab in our DFT code, with a search for lower electronic states, 2 runs (73 to 74 atoms): 52 to 58 s each on 16 vCPUs (AMD EPYC).", "RPBE single point on a slab in our DFT code, with a search for lower electronic states, 2 runs (73 to 74 atoms): 45 to 48 s each on 16 vCPUs (AMD EPYC).", "rev-vdW-DF2 force constants of an adsorbate by finite differences in our DFT code (74 atoms): 106 s on 16 vCPUs (AMD EPYC)."]}